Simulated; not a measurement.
{"formula": "SrWO4", "space_group": "I4_1/a", "property": "the optical frequencies, with the atoms that move in each", "method": {"name": "lattice dynamics at Γ, starting from the crystal as relaxed in PBE+D3", "program": "our DFT code", "run_in": "PBE+D3", "as_run": ["Our DFT code calculated the vibrations at Γ by perturbation theory in PBE+D3, for the relaxed crystal."], "in_general": "The harmonic frequencies at the zone centre of the primitive cell are calculated in the ground state's own method and magnetic order, for a metal or an insulator. They leave out the longitudinal shift, anharmonicity and the rest of the zone, so they can't show that a crystal is stable. Against 15 or more crystals' measurements, r²SCAN's and HSE06's highest frequency was typically 2 or 3% off, more if soft. Our DFT code gives the force constants, or VASP the forces on displaced atoms, from which our own scripts take them. The scripts impose the crystal's symmetry and the acoustic sum rule, and find the modes."}, "notes": ["Our DFT code calculated the vibrations at Γ by perturbation theory in PBE+D3, for the relaxed crystal."], "structure": {"origin_choice": 2, "cell": {"a": 5.441, "c": 11.982}, "sites": [["Sr", "4a", 0, 0.25, 0.125], ["W", "4b", 0, 0.25, 0.625], ["O", "16f", 0.1407, 0.0133, 0.7077]], "relaxed_in": "PBE+D3", "starting_structure": "a calculated one from the Materials Project"}, "values": {"lowest_optical_vibration_at_Γ_in_cm⁻¹": 74, "highest_vibration_at_Γ_without_the_longitudinal_shift_in_cm⁻¹": 906}, "notes_on_the_results": {"notes": ["Optical vibrations at Γ in cm⁻¹, each with the element that has the largest share of its kinetic energy: 74 (80% W), 99 (×2, 66% W), 128 (×2, 81% Sr), 129 (×2, 71% O), 135 (71% Sr), 146 (×2, 47% Sr), 157 (93% Sr), 187 (100% O), 231 (×2, 92% O), 236 (100% O), 243 (90% O), 295 (×2, 90% O), 323 (99% O), 324 (100% O), 361 (97% O), 368 (×2, 95% O), 396 (98% O), 400 (100% O), 781 (90% O), 784 (×2, 88% O), 788 (×2, 88% O), 820 (88% O), 905 (100% O), 906 (100% O). In a polar crystal these are the transverse frequencies.", "Each element's frequency in cm⁻¹, if one of its atoms moved in every primitive cell, all in step, with the other atoms held, as a root mean square over sites and directions: Sr 132, W 295 and O 512. The root mean square of all the frequencies at Γ, with the three acoustic ones as zero, is 439 cm⁻¹."]}, "run_times": {"this_calculation": ["Our DFT code, PBE+D3 DFPT Γ-point phonons with their ground state (12 atoms, 75 k-points): 16 s on 16 vCPUs (AMD EPYC)."]}}